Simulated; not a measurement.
{"formula": "V2Ni9Ga", "space_group": "P4/mmm", "property": "magnetic ground state among collinear orders", "method": {"name": "r²SCAN", "program": "dft", "known_error": "On metals of V to Ni other than oxides and halides in our tests, it told rightly whether a magnet has a net moment or is an antiferromagnet in 82 of 96, made strong magnets' net moments 14% too large on average, and gave moments to 13 of 22 that have no magnetic order. Its competing phases and elements may have used any of our builds. Put on one zero, their energies agreed within 0.13 meV per atom in nine of ten, but about one magnetic run in fifty ended in another state."}, "notes": ["The moments are spins alone, and a site's is that within a sphere whose radius is about 0.4 of its atom's shortest bond.", "A label such as Ni3 counts that element's sites, in the structure's order.", "The polarisation is averaged over about 0.1 eV.", "Moments that are too large can reverse the polarisation's sign, as they do in iron.", "In our tests r²SCAN made most magnetic metals' net moments too large, a few by over half. A weak moment can be several times too large, and even a large one may not be real."], "caution": "Some of these results are doubtful; see the notes after them.", "structure": {"cell": {"a": 3.521, "c": 10.579}, "sites": [["V", "2g", 0, 0, 0.3305], ["Ni", "1c", 0.5, 0.5, 0], ["Ni", "2e", 0, 0.5, 0.5], ["Ni", "2h", 0.5, 0.5, 0.3352], ["Ni", "4i", 0, 0.5, 0.1711], ["Ga", "1a", 0, 0, 0]], "relaxed_in": "r²SCAN", "starting_structure": "a calculated one from the Alexandria database"}, "values": {"magnetic_order": "ferromagnetic", "kind_of_order_is_decided_in_this_method": false, "net_moment_μB_per_formula_unit": 0.89, "magnetisation_T": 0.079, "site_moments_μB": {"V": 0.46, "Ni3": -0.07}, "spin_polarisation_at_fermi_level_percent": 80, "list_of_orders": [{"order": "spins opposed in all of the V–V pairs at 3.52 Å, all at 3.59 Å and none at 6.99 Å", "energy_meV_per_magnetic_atom": -0.2}, {"order": "parallel spins", "energy_meV_per_magnetic_atom": 0}, {"order": "spins opposed in none of the V–V pairs at 3.52 Å, all at 3.59 Å and none at 6.99 Å", "energy_meV_per_magnetic_atom": 0.4}, {"order": "spins opposed in all of the V–V pairs at 3.52 Å, all at 3.59 Å and all at 6.99 Å", "energy_meV_per_magnetic_atom": 0.5}]}, "ground_state": {"method": "r²SCAN", "program": "dft", "energy_above_hull_meV_per_atom": 23}, "notes_on_the_results": {"notes": ["By their coarse meshes of k-points, the list's energies can be several meV off.", "The magnetic order is undecided, since the lowest states are too close to rank with confidence. One of them has opposed spins and no net moment, and the values are for another. DFT often gives a metal weak moments that the real one lacks, so this one's may not be real.", "This is the lowest state found from 13 collinear starts. The list's distances and energies, per V, are from rougher runs with fewer k-points, on the structure relaxed from parallel spins. With the full k-points, and relaxed only where that promised a gain, the best other state lies within 0.1 meV per V of it. The list leaves out further states, from +1.2 up."]}}